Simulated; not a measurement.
{"formula": "CdGa4P4S", "space_group": "R3m", "property": "point defect", "of": {"defect": "Si on Ga's site", "site": ["Ga", "3a", 0, 0, 0.4007]}, "method": {"name": "HSE06 supercell at one k-point, with the atoms held where r²SCAN left them after a search in PBEsol, and corrected for its size", "program": "VASP 6.6.1, with our DFT code for the band gap and the permittivities, and pydefect 0.10.1 for the correction", "known_error": "Twenty donors' levels were 0.13 eV from measured ones on average, but the eight deeper than 0.1 eV were 0.3 off and the worst 1.2."}, "notes": ["Only the nearest neighbours are listed, so longer bonds may be left out.", "A shallow level's depth isn't the hybrid's own, since the model takes its mass and permittivity from the study in r²SCAN.", "The remaining notes are on the crystal's structure and ground state.", "The gap in r²SCAN is typically 20 to 30% too narrow, by our tests."], "caution": "Some of these results are doubtful; see the notes after them.", "structure": {"cell": {"a": 3.885, "c": 48.454}, "sites": [["Cd", "3a", 0, 0, 0], ["Ga", "3a", 0, 0, 0.1969], ["Ga", "3a", 0, 0, 0.4007], ["Ga", "3a", 0, 0, 0.5947], ["Ga", "3a", 0, 0, 0.7988], ["P", "3a", 0, 0, 0.0516], ["P", "3a", 0, 0, 0.2459], ["P", "3a", 0, 0, 0.4497], ["P", "3a", 0, 0, 0.8478], ["S", "3a", 0, 0, 0.6421]], "relaxed_in": "r²SCAN", "starting_structure": "a calculated one, made by putting other elements into a structure from the Materials Project or the Crystallography Open Database and relaxing it with the learned potential PET-OMat"}, "values": {"host_band_gap_eV": 2.36, "stable_charges": [1, 0], "transition_levels": [{"charges": "+1/0", "above_valence_band_eV": 2.34, "below_conduction_band_eV": 0.02, "kind": "shallow donor"}]}, "ground_state": {"method": "r²SCAN", "program": "our DFT code", "energy_above_hull_meV_per_atom": 21, "magnetic_order": "none"}, "notes_on_the_results": {"notes": ["Charges from +1 to −1 were calculated, in a supercell of 70 atoms whose images lie 10.3 Å apart. There, at one mean-value k-point, away from Γ, VASP relaxed 14 defect structures with PBEsol, and then, with r²SCAN, the best at each charge that the defect held. A relaxation stops, often at its first step in the second functional, once it is predicted to gain under 4 meV more in the first or 8 meV in the second, and that gain is counted. One that runs out of steps may have up to 50 meV left. The size correction (after Kumagai and Oba) uses a static permittivity of 11.1 to 11.2 by axis. Of three sites it is on the one that is lowest at a charge of +1, by 0.33 and 0.43 eV in PBEsol. Its other charges were started only there, and on another site its levels may differ. Of the four sites that Ga has, only three were calculated.", "VASP then ran HSE06 on three of the defect's structures and on the perfect cell, with the atoms held. Those are the states that were stable in r²SCAN or might become so, and the hybrid hasn't tested any other charge. The valence-band top is the perfect cell's highest level, moved by r²SCAN's step from its k-point to the true top, and the gap of 2.4 eV is HSE06's by our DFT code.", "As the Fermi level rises through the gap, the defect's charge goes from +1 to 0. (+1/0) is shallow: no deeper state of its electron was found, and a hydrogen-like model with a calculated band mass of 0.2 free-electron masses binds it by roughly 0.022 eV. No negative state was found to be stable in the gap (though the crossing (+1/−1) lies only 0.17 eV inside the conduction band).", "Counting from the valence-band top, the study from r²SCAN's energies, in the same gap, has (+1/0) shallow, about 0.022 eV from the conduction-band bottom by a hydrogen-like model.", "At a charge of +1, it has 4 P at 2.28 Å, where Ga had 4 P at 2.37 Å.", "In HSE06 some of the charge is in a band at a charge of 0, so that state is left out.", "These further numbers aren't settled. A state at a charge of 0 isn't counted, since some of the charge is in a band. If it is counted, then by HSE06's own states, at +1, 0 and −1, (+1/0) lies 0.19 eV below the conduction-band bottom. The energy of so spread an electron depends on the cell. At its one k-point, the perfect crystal's lowest empty level lies 0.12 eV above the conduction-band bottom, and the electron gains up to 0.09 eV by exchange with itself."]}, "run_times": {"this_property": ["Our DFT code, r²SCAN single point (10 atoms, 49 k-points): 6 s on 4 vCPUs (Intel Xeon Platinum 8375C).", "Our DFT code, HSE06 single point with band energies (10 atoms, 49 k-points, bands at 1 k-point): 39 s on 16 vCPUs (AMD EPYC).", "Our DFT code, r²SCAN single point with band energies (10 atoms, 121 k-points, bands at 4 k-points): 23 s on 4 vCPUs (Intel Xeon Platinum 8259CL).", "Our DFT code, r²SCAN DFPT Γ-point phonons, permittivity and Born charges with their ground state (10 atoms, 100 k-points, 675-point k-mesh for the density and further k-points of its own for the field's response): 76 s on 16 vCPUs (Intel Xeon).", "pydefect, finite-size charge corrections, 15 runs: 2 to 3 s each on 4 vCPUs (AMD EPYC), summing to 42 s.", "Its runs, timed or not, include those on the perfect crystal, and the semilocal search for the defect's structures."]}}